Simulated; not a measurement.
{"material": "amorphous Y₀.₆Al₀.₄O₁.₅ on monolayer MoS₂", "family": "amorphous insulators on monolayer channels", "design": {"channel": "MoS2", "host": "Y", "guest": "Al", "share": 0.4, "nitrogen": 0}, "what": "one cell of amorphous Y₀.₆Al₀.₄O₁.₅", "formula": "Al17Y25O63", "method": "Quenched from the melt with the learned potential PET-MAD, which also gave the vibrations, and relaxed with its cell in r²SCAN (our DFT code). The gap with vibrations is from one snapshot, so its difference from the gap at rest is noisy. A gap is at Γ. It passes over one filled level for every 20 anions, and up to as many empty ones that are spread over fewer than ten atoms. The optical permittivity is from r²SCAN in VASP.", "check_against_measurements": {"summary": "This method failed its check, against 20 barriers for holes by photoemission on MoS₂ and WS₂ of one or more layers. A change of insulator was 1.31 eV off (root mean square), where 0.5 was allowed and predicting no change gives 1.28. The values were 1.0 eV off, and the worst, one each of TiO₂ and ZnO, 2.5 eV. Three changes of channel on silica were 0.95 eV off, against 0.57. Six conduction edges by internal photoemission were from 0.4 eV too low to 1.4 eV too high. These figures are from before hydrogen was tethered to the anions in the melt. The channel's gap, which the barrier for electrons subtracts, is unchecked, as are the density, the permittivity and the bonds.", "properties": {}}, "caveats": ["By our own rule, a cell is partly crystallised if its cations' strongest Bragg peak is over half a perfect crystal's. Glassy ones have 0.15 to 0.4 of it, and some lie between.", "The hybrid's gaps of these glasses can miss those of real films by about 2 eV either way. Silica's is 9.9 eV against a measured 8.9 (Afanas'ev and Stesmans, 2000)."], "quench_ps": 13.8, "partly_crystallised": false, "density_g_cm3": 4.198, "optical_permittivity_zz": 3.276, "gap_ev": {"r2scan": 4.194, "hse06": 5.218, "dielectric_dependent_pbe0": 6.466, "dielectric_dependent_pbe0_with_vibrations": 5.87}, "cations": {"Al": {"anions_around": 4.176, "median_bond_angstrom": 1.769}, "Y": {"anions_around": 6.24, "median_bond_angstrom": 2.292}}, "largest_force_left_ev_angstrom": 0.047, "structure_from_learned_potential": {"lattice_angstrom": [[11.344, 0.0, 0.0], [0.0, 11.344, 0.0], [0.0, 0.0, 11.344]], "sites_fractional": [["O", 0.1555, 0.1978, 0.6316], ["Al", 0.0684, 0.8397, 0.7479], ["Y", 0.7701, 0.9261, 0.2426], ["Y", 0.9867, 0.5747, 0.6535], ["Al", 0.2957, 0.6807, 0.6984], ["O", 0.6823, 0.6264, 0.0079], ["O", 0.4434, 0.4541, 0.0572], ["Al", 0.374, 0.3806, 0.1741], ["O", 0.1118, 0.988, 0.7211], ["O", 0.3342, 0.9141, 0.132], ["Y", 0.6085, 0.248, 0.4402], ["O", 0.3958, 0.2315, 0.1239], ["O", 0.5978, 0.0461, 0.5687], ["Al", 0.2344, 0.453, 0.8154], ["O", 0.2962, 0.7084, 0.0159], ["O", 0.7905, 0.4949, 0.6696], ["O", 0.8015, 0.7255, 0.201], ["O", 0.5117, 0.5497, 0.5722], ["O", 0.5447, 0.2392, 0.7693], ["Y", 0.1741, 0.7665, 0.157], ["O", 0.3046, 0.9615, 0.8946], ["O", 0.0981, 0.9544, 0.1612], ["Al", 0.8394, 0.3453, 0.6376], ["O", 0.5699, 0.4709, 0.8423], ["O", 0.5022, 0.785, 0.4518], ["O", 0.3991, 0.0679, 0.3235], ["O", 0.8902, 0.09, 0.2074], ["Y", 0.9302, 0.5937, 0.278], ["O", 0.0692, 0.7134, 0.3132], ["O", 0.5784, 0.1199, 0.0123], ["O", 0.6326, 0.2955, 0.2327], ["Y", 0.4153, 0.6089, 0.4156], ["Y", 0.082, 0.3331, 0.0512], ["Y", 0.3016, 0.1538, 0.4704], ["O", 0.3954, 0.801, 0.7019], ["O", 0.7514, 0.2455, 0.5644], ["O", 0.8109, 0.92, 0.0543], ["O", 0.924, 0.2183, 0.0121], ["Y", 0.471, 0.6097, 0.9497], ["O", 0.1476, 0.4523, 0.6873], ["Al", 0.3908, 0.9379, 0.7697], ["Y", 0.4462, 0.8769, 0.2948], ["O", 0.3012, 0.7479, 0.3157], ["O", 0.8635, 0.937, 0.641], ["O", 0.8586, 0.3131, 0.7868], ["O", 0.8848, 0.903, 0.4065], ["Y", 0.7908, 0.0619, 0.5161], ["Al", 0.6034, 0.4493, 0.2788], ["O", 0.9272, 0.6072, 0.8426], ["Y", 0.0249, 0.0375, 0.3295], ["Y", 0.4666, 0.405, 0.6919], ["Al", 0.5128, 0.1194, 0.6784], ["O", 0.1423, 0.4763, 0.9351], ["O", 0.9694, 0.389, 0.5667], ["Y", 0.2279, 0.1365, 0.8108], ["Y", 0.5741, 0.8545, 0.6148], ["O", 0.3136, 0.3192, 0.823], ["Al", 0.6888, 0.627, 0.1636], ["O", 0.152, 0.1555, 0.9927], ["O", 0.9239, 0.4544, 0.0256], ["Y", 0.8183, 0.3136, 0.1565], ["Y", 0.6289, 0.9474, 0.9565], ["O", 0.4959, 0.8085, 0.9491], ["O", 0.1634, 0.7217, 0.7666], ["O", 0.1699, 0.9862, 0.4772], ["Y", 0.52, 0.2935, 0.9537], ["Al", 0.3563, 0.8485, 0.9943], ["O", 0.9689, 0.8743, 0.8653], ["O", 0.7529, 0.4916, 0.2103], ["Al", 0.8156, 0.2186, 0.898], ["O", 0.811, 0.0694, 0.8615], ["O", 0.5683, 0.6112, 0.2598], ["Y", 0.2593, 0.0892, 0.1456], ["Al", 0.0827, 0.0613, 0.589], ["Y", 0.699, 0.5799, 0.5266], ["Al", 0.1142, 0.3417, 0.5824], ["Al", 0.8762, 0.8024, 0.5292], ["Al", 0.1348, 0.3301, 0.308], ["O", 0.1937, 0.3435, 0.4498], ["O", 0.3472, 0.5578, 0.7845], ["O", 0.5902, 0.9266, 0.1758], ["Y", 0.551, 0.123, 0.1965], ["Al", 0.0175, 0.5629, 0.9623], ["O", 0.1614, 0.1747, 0.2929], ["O", 0.7361, 0.831, 0.836], ["Y", 0.1672, 0.7816, 0.4577], ["O", 0.4515, 0.2461, 0.5538], ["O", 0.6852, 0.0839, 0.3477], ["O", 0.5376, 0.9859, 0.7779], ["O", 0.2669, 0.6495, 0.548], ["Al", 0.8402, 0.9341, 0.7911], ["O", 0.8912, 0.6353, 0.4708], ["O", 0.7174, 0.3148, 0.9773], ["O", 0.6647, 0.4288, 0.4203], ["O", 0.7291, 0.7669, 0.5646], ["Y", 0.8461, 0.7493, 0.982], ["O", 0.974, 0.1203, 0.4995], ["O", 0.3583, 0.063, 0.6753], ["Y", 0.7623, 0.479, 0.8741], ["Y", 0.9674, 0.0322, 0.0314], ["O", 0.9955, 0.3747, 0.25], ["O", 0.0185, 0.6761, 0.0667], ["O", 0.219, 0.3882, 0.1893], ["O", 0.4444, 0.4224, 0.3075], ["O", 0.015, 0.7741, 0.6062]]}, "structure_after_r2scan": {"lattice_angstrom": [[11.453, 0.069, -0.358], [0.069, 11.231, -0.084], [-0.358, -0.084, 11.357]], "sites_fractional": [["O", 0.1286, 0.193, 0.6443], ["Al", 0.0729, 0.8423, 0.7447], ["Y", 0.7829, 0.8982, 0.2284], ["Y", 0.986, 0.5773, 0.6505], ["Al", 0.2925, 0.6766, 0.7067], ["O", 0.7156, 0.6358, 0.9739], ["O", 0.4093, 0.4396, 0.0459], ["Al", 0.3629, 0.3756, 0.1734], ["O", 0.1265, 0.9825, 0.7198], ["O", 0.3641, 0.9223, 0.1483], ["Y", 0.5798, 0.3189, 0.4523], ["O", 0.3846, 0.2212, 0.1409], ["O", 0.603, 0.0316, 0.5745], ["Al", 0.235, 0.4477, 0.8194], ["O", 0.3121, 0.7185, 0.0267], ["O", 0.7795, 0.5048, 0.6673], ["O", 0.8151, 0.7082, 0.1995], ["O", 0.5174, 0.489, 0.559], ["O", 0.5418, 0.2234, 0.7862], ["Y", 0.1783, 0.7594, 0.1565], ["O", 0.3217, 0.9621, 0.9007], ["O", 0.1016, 0.9467, 0.1656], ["Al", 0.8316, 0.3562, 0.6407], ["O", 0.5682, 0.4644, 0.864], ["O", 0.5237, 0.7322, 0.4711], ["O", 0.3894, 0.0573, 0.3518], ["O", 0.8769, 0.076, 0.2034], ["Y", 0.9273, 0.564, 0.2852], ["O", 0.0746, 0.686, 0.3056], ["O", 0.5926, 0.1073, 0.0437], ["O", 0.6021, 0.3175, 0.174], ["Y", 0.3964, 0.591, 0.4333], ["Y", 0.0732, 0.3365, 0.0582], ["Y", 0.2851, 0.1398, 0.4891], ["O", 0.3967, 0.7928, 0.7058], ["O", 0.7258, 0.2668, 0.5735], ["O", 0.8106, 0.9072, 0.0413], ["O", 0.9237, 0.2175, 0.0265], ["Y", 0.4715, 0.605, 0.9745], ["O", 0.139, 0.4525, 0.6916], ["Al", 0.3849, 0.9352, 0.766], ["Y", 0.4513, 0.8732, 0.3291], ["O", 0.3023, 0.7493, 0.3335], ["O", 0.8992, 0.0079, 0.6429], ["O", 0.865, 0.314, 0.7871], ["O", 0.893, 0.8985, 0.3963], ["Y", 0.7735, 0.0928, 0.4984], ["Al", 0.5982, 0.4631, 0.2363], ["O", 0.9351, 0.6061, 0.8281], ["Y", 0.0207, 0.0408, 0.3321], ["Y", 0.4629, 0.3891, 0.7145], ["Al", 0.5091, 0.1172, 0.6728], ["O", 0.1506, 0.4706, 0.9391], ["O", 0.9559, 0.3913, 0.5667], ["Y", 0.2229, 0.1323, 0.8175], ["Y", 0.5947, 0.8517, 0.6407], ["O", 0.3093, 0.3105, 0.816], ["Al", 0.7162, 0.6145, 0.1248], ["O", 0.1449, 0.1483, 0.9961], ["O", 0.937, 0.4691, 0.0165], ["Y", 0.7984, 0.2796, 0.1711], ["Y", 0.6396, 0.9586, 0.9391], ["O", 0.5189, 0.8134, 0.9716], ["O", 0.1613, 0.7182, 0.7662], ["O", 0.1447, 0.9808, 0.4848], ["Y", 0.5318, 0.2893, 0.9772], ["Al", 0.3795, 0.8561, 0.009], ["O", 0.9716, 0.8865, 0.852], ["O", 0.7651, 0.4778, 0.1841], ["Al", 0.8248, 0.2245, 0.8998], ["O", 0.8114, 0.0742, 0.8692], ["O", 0.5705, 0.6006, 0.1603], ["Y", 0.2553, 0.0814, 0.1564], ["Al", 0.0451, 0.0585, 0.597], ["Y", 0.6856, 0.5988, 0.5187], ["Al", 0.0991, 0.3368, 0.5891], ["Al", 0.8815, 0.7887, 0.5025], ["Al", 0.1321, 0.3234, 0.3169], ["O", 0.1841, 0.3382, 0.4645], ["O", 0.3462, 0.5522, 0.7897], ["O", 0.6091, 0.9366, 0.2628], ["Y", 0.543, 0.1219, 0.2209], ["Al", 0.0311, 0.5666, 0.9504], ["O", 0.1608, 0.1688, 0.2997], ["O", 0.7406, 0.8538, 0.794], ["Y", 0.158, 0.7773, 0.4549], ["O", 0.449, 0.2352, 0.5638], ["O", 0.6822, 0.1823, 0.3477], ["O", 0.5312, 0.982, 0.7754], ["O", 0.2606, 0.6437, 0.5543], ["Al", 0.8501, 0.9592, 0.7735], ["O", 0.8861, 0.631, 0.4645], ["O", 0.7255, 0.3108, 0.9747], ["O", 0.6679, 0.4731, 0.3802], ["O", 0.746, 0.7873, 0.5585], ["Y", 0.8624, 0.7528, 0.9449], ["O", 0.9606, 0.1383, 0.4791], ["O", 0.3525, 0.0592, 0.6707], ["Y", 0.7656, 0.4765, 0.8727], ["Y", 0.9671, 0.0289, 0.0328], ["O", 0.991, 0.3638, 0.2543], ["O", 0.0362, 0.6971, 0.0349], ["O", 0.2134, 0.3866, 0.2053], ["O", 0.4472, 0.4368, 0.2999], ["O", 0.0078, 0.7806, 0.6031]]}, "run_times": ["r²SCAN and HSE06 on the channel in our DFT code, 2 runs (3 to 12 atoms): 8 to 30 s each on 16 vCPUs (AMD EPYC, Intel Xeon).", "melt, quench and vibrations of the glass with PET-MAD, 6 runs (105 atoms): 1,989 to 2,184 s each on 4 vCPUs (AMD EPYC).", "r²SCAN relaxation of the glass in our DFT code, 6 runs (105 atoms): 94 to 702 s each on 16 vCPUs (AMD EPYC, Intel Xeon).", "levels of the glass in our DFT code, once with HSE06 and twice with dielectric-dependent PBE0, 6 runs (105 atoms): 182 to 399 s each on 16 vCPUs (AMD EPYC, Intel Xeon).", "melt and quench of the film with PET-MAD, 16 runs (132 atoms): 897 to 2,936 s each on 4 vCPUs (AMD EPYC, Intel Xeon).", "relaxation of the sheet on the film with PET-MAD and D3, 16 runs (168 atoms): 402 to 1,343 s each on 4 vCPUs (AMD EPYC).", "r²SCAN+rVV10 relaxation of the stack in our DFT code, 16 runs (168 atoms): 68 to 180 s each on 16 vCPUs (AMD EPYC, Intel Xeon)."]}